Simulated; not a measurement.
{"formula": "Na3MoN3", "space_group": "Cc", "property": "band gap under pressure", "method": {"name": "r²SCAN, from cells of slightly less and more volume with the shape and atoms relaxed, at 0 K", "program": "dft", "known_error": "In our tests of r²SCAN on nine mostly stiff crystals without moments, the gap's dE/d ln V was on average 1.0 eV from the measured one and its dE/dP 7 meV per GPa, though a soft crystal's error per GPa can be many times that."}, "notes": ["The remaining notes are on the crystal's structure and ground state.", "The gap in r²SCAN is typically 20 to 30% too narrow, by our tests."], "structure": {"cell": {"a": 13.651, "b": 10.923, "c": 6.331, "beta": 116.82}, "sites": [["Na", "4a", 0, 0.0166, 0], ["Na", "4a", 0.0179, 0.4788, 0.432], ["Na", "4a", 0.1467, 0.2359, 0.5335], ["Na", "4a", 0.2569, 0.4788, 0.259], ["Na", "4a", 0.2661, 0.036, 0.9712], ["Na", "4a", 0.3858, 0.2897, 0.0401], ["Mo", "4a", 0.1285, 0.2599, 0.9912], ["Mo", "4a", 0.381, 0.2377, 0.5653], ["N", "4a", 0.0292, 0.3037, 0.1198], ["N", "4a", 0.0817, 0.13, 0.7957], ["N", "4a", 0.1381, 0.389, 0.8252], ["N", "4a", 0.2746, 0.2226, 0.2387], ["N", "4a", 0.3441, 0.1342, 0.7401], ["N", "4a", 0.3769, 0.3924, 0.6617]], "relaxed_in": "r²SCAN", "starting_structure": "a calculated one from the Materials Project"}, "values": {"gap_slope_with_pressure_meV_per_GPa": 30.9, "gap_slope_with_log_volume_eV": -1.78, "least_direct_gap_slope_with_log_volume_eV": -1.78, "hydrostatic_bulk_modulus_GPa": 57.7}, "ground_state": {"method": "r²SCAN", "program": "dft", "energy_above_hull_meV_per_atom": 0, "band_gap_eV": 1.86, "magnetic_order": "none"}, "notes_on_the_results": {"notes": ["With 2% less and more volume (steps of 0.02 in ln V), and the shape and atoms relaxed, the pressure changes by +1.20 and −1.11 GPa, which is a bulk modulus of 57.7 GPa. Each 1% of volume changes a by 0.33%, b by 0.39% and c by 0.28%, and the angles too.", "The r²SCAN gap changes by +36 meV when squeezed and by −36 meV when stretched, so dE/d ln V is −1.78 eV and dE/dP is 30.9 meV per GPa.", "The gap stays direct, so the least direct gap has nearly the same slope."]}, "run_times": {"this_property": ["r²SCAN relaxation in a fixed cell, 9 runs (28 atoms, 96 k-points): from 32 s (3 steps) to 70 s (5 steps) on 16 vCPUs (AMD EPYC), summing to 7.5 min.", "r²SCAN single point with band energies, 3 runs (28 atoms, 24 k-points, bands at 50 k-points): 20 to 23 s each on 16 vCPUs (AMD EPYC), summing to 64 s.", "Together these used 2.3 vCPU-hours."]}}